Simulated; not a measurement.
{"formula": "CuMo6Se6", "space_group": "C2/m", "property": "optical response and colour of a metal", "method": {"name": "r²SCAN+rVV10", "program": "dft", "known_error": "In our tests on 21 metals, its reflectance near 633 nm missed the measured one by 4 percentage points in the median, but by 19 to 28 in copper, TiN and AuAl₂, and in an earlier test by 38 in VN."}, "notes": ["The spectrum is that of independent particles, without local fields or spin–orbit coupling. The free electrons' damping isn't calculated, but taken as 0.1 eV. The transitions between bands are smeared by 0.1 eV, and their lifetimes, which would smooth peaks and dips, are left out.", "A reflectance is a flat surface's at normal incidence, and the colour is that of its mirror reflection in daylight. They and ε are means over polarisations. The film is free-standing and has that mean ε, and the sunlight is AM1.5G. The sphere is far smaller than the wavelength, and a value for a range is a mean over photon energy.", "Local fields would change ε most for light polarised perpendicular to its layers.", "The lowest plasmon is taken as the first energy at which ε₁ rises through zero with an ε₂ under 2, or under 5 if that zero is sharp. The strongest peak of energy loss can lie far higher. Over 8 eV ε₁ often grazes zero, so the plasmon can be many eV wide, and another zero could have counted. Its energy hasn't been tested against measurement."], "structure": {"cell": {"a": 16.432, "b": 4.46, "c": 8.74, "beta": 121.76}, "sites": [["Cu", "2a", 0, 0, 0], ["Mo", "4i", 0.1416, 0, 0.3734], ["Mo", "4i", 0.2944, 0, 0.7048], ["Mo", "4i", 0.3154, 0, 0.4231], ["Se", "4i", 0.1241, 0, 0.6526], ["Se", "4i", 0.1648, 0, 0.0908], ["Se", "4i", 0.4657, 0, 0.7465]], "relaxed_in": "r²SCAN+rVV10", "starting_structure": "a guess, made by putting other elements into a known structure and scaling its cell"}, "values": {"unscreened_plasma_energy_of_free_electrons_eV": 1.41, "least_unscreened_plasma_energy_over_polarisations_eV": 0.68, "polarisation_of_plasmon_and_onset": "in the direction in which the crystal conducts best", "lowest_plasmon_eV": 21.22, "interband_onset_eV": null, "reflectance_percent": {"450 nm": 45, "550 nm": 43, "633 nm": 41, "650 nm": 41}, "permittivity_at_633_nm": {"ε1": 18, "ε2": 8.8}, "interband_ε2": {"0.5 eV": 7.2, "0.75 eV": 4.4, "1 eV": 2.7, "1.25 eV": 4.0, "1.5 eV": 5.9, "2 eV": 9.0, "3 eV": 16, "5 eV": 12}, "colour_CIELAB": {"L*": 71, "a*": -1, "b*": -3, "C*": 3}, "sunlight_absorbed_by_an_opaque_piece_percent": 59, "daylight_through_a_10_nm_film_percent": 27, "width_of_hyperbolic_range_eV": 0.0, "absorption_of_a_small_sphere_in_water_um2_per_um3": {"400 to 700 nm": 6.0, "700 to 1350 nm": 1.7}, "mean_interband_ε2_from_800_to_2500_nm": 4.4}, "ground_state": {"method": "r²SCAN+rVV10", "program": "dft", "energy_above_hull_meV_per_atom": 83, "magnetic_order": "none"}, "notes_on_the_results": {"notes": ["The free electrons' plasma energy is 1.41 eV (2.1 along b, 1.1 nearly perpendicular to the ab plane and 0.7 at 6° from a). The plasmon is given for light polarised in the direction in which the crystal conducts best. That polarisation's ε₁ first rises through zero at 0.37 eV, but with an ε₂ of 16 that is too damped to count as a plasmon. The lowest zero that is sharp, or has little loss, is the plasmon at 21.22 eV.", "Up to 8 eV, the mean ε₂ of the transitions between bands has local peaks of 7.3 at 0.5 eV and 19 at 2.6 eV. For light polarised in the direction in which the crystal conducts best, the ε₂ of the transitions between bands is already over 1 at 0.3 eV, the lowest energy that is looked at, so no onset is given. A clear window, in which it stays under 1 just above the plasmon, is looked for only where the plasmon lies under 5 eV.", "At 633 nm, by axis, ε is 12 + 6.6i at 26° from a, 14 + 8.5i at 57° from c and 29 + 11i along b. Depending on the polarisation, the reflectance runs from 35 to 49%, a contrast of 14 points.", "The absorption of a small sphere of it in water has no strong, clear peak between 0.5 and 5 eV, but rises to 43 μm² per μm³ by 5 eV. The sphere's plasmon needs ε₁ near −3.5 and a small ε₂.", "From 4.01 eV to 5.66 eV, ε₁ is negative for one polarisation and positive for another, and that is the widest of several such stretches. But to count as hyperbolic it has to be larger in size than ε₂ in both, and no such range is 0.05 eV wide. Within that stretch it comes nearest at 4.88 eV, where ε is −2.6 + 8.9i along b and 5.3 + 14i at 13° from a."]}, "run_times": {"this_property": ["r²SCAN+rVV10 single point with independent-particle optics (13 atoms, 240 k-points, 208 bands, k·p interpolation between the k-points): 2.3 min on 16 vCPUs (Intel Xeon)."]}}